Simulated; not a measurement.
{"material": "amorphous Ca₀.₈Al₀.₂O₁.₁ on SiGe", "family": "amorphous insulators on silicon, germanium and other cubic channels", "design": {"channel": "SiGe", "host": "Ca", "guest": "Al", "share": 0.2, "nitrogen": 0}, "what": "one periodic stack of amorphous Ca₀.₈Al₀.₂O₁.₁ and SiGe(001), with two interfaces", "formula": "Al12Ca48Ge44O82Si44", "method": "A stack is periodic, with two abrupt interfaces on SiGe(001), and has no native oxide, interlayer, hydrogen or fixed charge. The insulator has just enough extra anions to take the electrons of the faces' cut bonds. The channel is an unstrained, ordered cell of eight atoms, and not a random alloy. The insulator was melted and quenched between the faces by the learned potential PET-MAD, with every mass set to 25 u, under restraints that keep the channel whole, its back bonds free of anions, the anions apart and the film unpolarised. Then r²SCAN relaxed it for up to about eight steps at one k-point, with the channel's inner planes held, and lined up the two sides by the potentials at their atoms. The insulator's edges are medians over 6 cells of the glass alone, which PET-MAD quenched and r²SCAN relaxed. They are from PBE0 with 1/ε∞ of exact exchange, in one snapshot of PET-MAD's zero-point and 300 K vibrations. The channel's edges are HSE06's at r²SCAN's lattice, with the valence edge raised as spin–orbit coupling raises r²SCAN's. The code is our DFT code, but for the channel's lattice and spin–orbit shift and the glass's ε∞, which are VASP's.", "check_against_measurements": {"summary": "This method failed its check, against internal photoemission from one group on 12 channels and photoemission from seven groups on silicon. Between channels, a change in the insulator's conduction edge over the channel's valence edge was 0.68 eV off (root mean square), where 0.5 was allowed and predicting no change gives 0.70. A change of insulator was 0.69 eV off for electrons, against 0.64, and 0.87 for holes, against 0.92. Without silica, both were about twice as far off as predicting no change. Against internal photoemission, the conduction edges of insulators other than silica lay 0.5 eV too low on silicon, on average, and 0.5 eV too high on germanium. Barriers for holes were 0.7 eV too high on average, and Al₂O₃'s and HfO₂'s on silicon 0.9 to 2.3 eV too high. Nine of the alloy channels weren't compared, SiGe among them. The channel's gap, which the barrier for electrons subtracts, is unchecked, as are the density, the permittivity and the bonds.", "properties": {}}, "caveats": ["The potential feels no long-range field, and it sets where the ions near the interface end up, and so the interface's dipole. Melting eight pairs again in r²SCAN moved their mean barriers by up to 0.7 eV, and the standard errors leave that out.", "A stack has a gap if r²SCAN gives it over 0.3 eV at its one k-point. The others are averaged in, and the mean is unsound if they are the majority.", "By our own rule, a cell is partly crystallised if its cations' strongest Bragg peak is over half a perfect crystal's. Glassy ones have 0.15 to 0.4 of it, and some lie between.", "The hybrid's gaps of these glasses can miss those of real films by about 2 eV either way. Silica's is 9.9 eV against a measured 8.9 (Afanas'ev and Stesmans, 2000)."], "this_stack": {"electron_barrier_ev": 1.894, "hole_barrier_ev": 2.699, "r2scan_gap_at_one_k_point_ev": 0.531}, "mean_of_all_stacks": {"electron_barrier_ev": 1.905, "hole_barrier_ev": 2.688, "percent_with_a_gap": 100.0}, "partly_crystallised": false, "strongest_bragg_peak_of_the_cations": 0.19, "mean_atom_of_the_channel_faces": {"bonds_to_insulator_anions": 2.062, "bonds_to_insulator_cations": 0.0, "bonds_along_the_face": 0.0, "share_with_under_four_bonds": 0.062}, "largest_force_left_ev_angstrom": 0.109, "quench_ps": 14.1, "structure_from_learned_potential": {"lattice_angstrom": [[11.106, 0.0, 0.0], [0.0, 11.106, 0.0], [0.0, 0.0, 33.313]], "sites_fractional": [["Si", 0.0316, 0.0018, 0.4126], ["Ge", 0.2202, 0.2433, 0.4113], ["Si", 0.0197, 0.5571, 0.4386], ["Ge", 0.2546, 0.7303, 0.4119], ["Si", 0.5293, 0.0335, 0.418], ["Ge", 0.7603, 0.2364, 0.4143], ["Si", 0.5566, 0.5226, 0.4405], ["Ge", 0.7327, 0.7542, 0.4221], ["Si", 0.1027, 0.3922, 0.3756], ["Ge", 0.3829, 0.1326, 0.3759], ["Si", 0.133, 0.8649, 0.3717], ["Ge", 0.3982, 0.603, 0.3752], ["Si", 0.6219, 0.3876, 0.3819], ["Ge", 0.8899, 0.1142, 0.3725], ["Si", 0.6192, 0.8832, 0.3761], ["Ge", 0.8844, 0.6241, 0.3827], ["Si", 0.0056, 0.253, 0.3329], ["Ge", 0.2539, 0.003, 0.3335], ["Si", 0.9991, 0.7466, 0.3343], ["Ge", 0.247, 0.4985, 0.3342], ["Si", 0.5075, 0.2596, 0.3353], ["Ge", 0.7476, 0.9996, 0.3332], ["Si", 0.5018, 0.7498, 0.3344], ["Ge", 0.7501, 0.5038, 0.3371], ["Si", 0.1223, 0.125, 0.2917], ["Ge", 0.3778, 0.375, 0.2917], ["Si", 0.1223, 0.625, 0.2917], ["Ge", 0.3778, 0.875, 0.2917], ["Si", 0.6223, 0.125, 0.2917], ["Ge", 0.8778, 0.375, 0.2917], ["Si", 0.6223, 0.625, 0.2917], ["Ge", 0.8778, 0.875, 0.2917], ["Si", 0.0027, 0.0, 0.25], ["Ge", 0.2472, 0.25, 0.25], ["Si", 0.0027, 0.5, 0.25], ["Ge", 0.2472, 0.75, 0.25], ["Si", 0.5027, 0.0, 0.25], ["Ge", 0.7472, 0.25, 0.25], ["Si", 0.5027, 0.5, 0.25], ["Ge", 0.7472, 0.75, 0.25], ["Si", 0.1223, 0.375, 0.2084], ["Ge", 0.3778, 0.125, 0.2084], ["Si", 0.1223, 0.875, 0.2084], ["Ge", 0.3778, 0.625, 0.2084], ["Si", 0.6223, 0.375, 0.2084], ["Ge", 0.8778, 0.125, 0.2084], ["Si", 0.6223, 0.875, 0.2084], ["Ge", 0.8778, 0.625, 0.2084], ["Si", 0.0027, 0.25, 0.1667], ["Ge", 0.2472, 0.0, 0.1667], ["Si", 0.0027, 0.75, 0.1667], ["Ge", 0.2472, 0.5, 0.1667], ["Si", 0.5027, 0.25, 0.1667], ["Ge", 0.7472, 0.0, 0.1667], ["Si", 0.5027, 0.75, 0.1667], ["Ge", 0.7472, 0.5, 0.1667], ["Si", 0.1223, 0.125, 0.125], ["Ge", 0.3778, 0.375, 0.125], ["Si", 0.1223, 0.625, 0.125], ["Ge", 0.3778, 0.875, 0.125], ["Si", 0.6223, 0.125, 0.125], ["Ge", 0.8778, 0.375, 0.125], ["Si", 0.6223, 0.625, 0.125], ["Ge", 0.8778, 0.875, 0.125], ["Si", 0.0037, 0.0035, 0.0814], ["Ge", 0.2482, 0.2503, 0.0821], ["Si", 0.0043, 0.5018, 0.0842], ["Ge", 0.2468, 0.7538, 0.0824], ["Si", 0.5043, 0.9997, 0.0849], ["Ge", 0.7548, 0.2457, 0.083], ["Si", 0.5037, 0.5018, 0.0827], ["Ge", 0.7458, 0.7513, 0.0822], ["Si", 0.1253, 0.3838, 0.0412], ["Ge", 0.3898, 0.1281, 0.0436], ["Si", 0.1282, 0.8862, 0.0392], ["Ge", 0.3861, 0.635, 0.0414], ["Si", 0.632, 0.377, 0.0439], ["Ge", 0.8893, 0.1319, 0.0369], ["Si", 0.6182, 0.8791, 0.0411], ["Ge", 0.8885, 0.6333, 0.0429], ["Si", 0.9947, 0.2845, 0.9961], ["Ge", 0.2816, 0.9959, 0.9979], ["Si", 0.0207, 0.7458, 0.0003], ["Ge", 0.2367, 0.5327, 0.0005], ["Si", 0.5279, 0.2398, 0.0038], ["Ge", 0.7298, 0.0211, 0.0], ["Si", 0.4818, 0.778, 0.997], ["Ge", 0.7754, 0.4898, 0.0033], ["Ca", 0.1458, 0.6638, 0.5069], ["Ca", 0.4933, 0.7756, 0.888], ["O", 0.1646, 0.7056, 0.7893], ["Ca", 0.4942, 0.5371, 0.8024], ["Al", 0.4997, 0.3425, 0.875], ["O", 0.1175, 0.1148, 0.4274], ["O", 0.1865, 0.4364, 0.8248], ["Al", 0.9271, 0.8149, 0.481], ["O", 0.4259, 0.74, 0.7857], ["O", 0.0957, 0.2822, 0.7527], ["O", 0.4794, 0.9764, 0.8761], ["O", 0.0715, 0.5738, 0.8973], ["Al", 0.8148, 0.5688, 0.596], ["O", 0.119, 0.9182, 0.8959], ["O", 0.7183, 0.6522, 0.5655], ["Ca", 0.3535, 0.8187, 0.5781], ["Al", 0.2866, 0.6344, 0.6562], ["Ca", 0.8431, 0.3006, 0.5953], ["Ca", 0.8116, 0.0307, 0.7665], ["O", 0.6796, 0.8939, 0.797], ["O", 0.0087, 0.8295, 0.5269], ["Ca", 0.3411, 0.4016, 0.5053], ["Ca", 0.0495, 0.289, 0.8227], ["O", 0.023, 0.2801, 0.5519], ["O", 0.7715, 0.8147, 0.471], ["O", 0.5352, 0.8364, 0.614], ["Ca", 0.6087, 0.0854, 0.9115], ["O", 0.3815, 0.5155, 0.6403], ["Ca", 0.9471, 0.9735, 0.9192], ["Ca", 0.2808, 0.0388, 0.8817], ["Ca", 0.5539, 0.6119, 0.6146], ["Al", 0.2867, 0.5061, 0.5916], ["O", 0.8507, 0.9126, 0.6125], ["Ca", 0.023, 0.7976, 0.609], ["O", 0.366, 0.7631, 0.6709], ["O", 0.4657, 0.9868, 0.4586], ["O", 0.9094, 0.4016, 0.8529], ["Ca", 0.7518, 0.7482, 0.9389], ["O", 0.484, 0.5014, 0.8837], ["O", 0.4365, 0.54, 0.4685], ["O", 0.9588, 0.5366, 0.763], ["Ca", 0.0466, 0.9925, 0.6949], ["Ca", 0.389, 0.3783, 0.6904], ["Ca", 0.9052, 0.3413, 0.7445], ["Al", 0.5142, 0.8174, 0.665], ["Ca", 0.2696, 0.505, 0.8816], ["Al", 0.8173, 0.6073, 0.7737], ["O", 0.3551, 0.2802, 0.8839], ["O", 0.6315, 0.2741, 0.8925], ["Ca", 0.3322, 0.1054, 0.4928], ["O", 0.3736, 0.8666, 0.9817], ["Al", 0.1395, 0.9234, 0.5334], ["O", 0.7397, 0.5432, 0.9548], ["Ca", 0.0629, 0.9477, 0.8325], ["Ca", 0.0385, 0.2242, 0.4853], ["O", 0.5472, 0.9371, 0.6982], ["Al", 0.073, 0.4218, 0.5673], ["O", 0.165, 0.4029, 0.6109], ["O", 0.1497, 0.075, 0.5202], ["O", 0.5222, 0.3412, 0.8229], ["O", 0.0034, 0.9761, 0.7662], ["O", 0.2508, 0.2721, 0.4629], ["O", 0.7538, 0.9674, 0.9506], ["O", 0.0112, 0.4383, 0.4662], ["Ca", 0.0221, 0.5754, 0.8328], ["Ca", 0.5613, 0.2835, 0.7602], ["Ca", 0.2722, 0.2764, 0.945], ["O", 0.8845, 0.3789, 0.9861], ["O", 0.9086, 0.3999, 0.6819], ["O", 0.1601, 0.6082, 0.4366], ["O", 0.0567, 0.2624, 0.9534], ["O", 0.7618, 0.223, 0.7762], ["Ca", 0.1868, 0.4869, 0.7595], ["O", 0.4509, 0.2372, 0.5267], ["Ca", 0.9945, 0.5877, 0.6853], ["O", 0.8613, 0.7108, 0.8132], ["O", 0.6174, 0.1356, 0.9845], ["Ca", 0.9926, 0.7771, 0.7554], ["Ca", 0.4324, 0.7927, 0.4755], ["O", 0.5089, 0.7703, 0.5347], ["Ca", 0.5741, 0.5868, 0.5235], ["O", 0.884, 0.652, 0.6335], ["O", 0.5833, 0.3078, 0.6935], ["O", 0.268, 0.0755, 0.9535], ["Ca", 0.6532, 0.1211, 0.6796], ["Ca", 0.6288, 0.2446, 0.493], ["Al", 0.2907, 0.7638, 0.8167], ["O", 0.9314, 0.4951, 0.569], ["O", 0.6033, 0.6658, 0.4395], ["O", 0.6327, 0.1322, 0.4317], ["O", 0.1297, 0.653, 0.9863], ["O", 0.4323, 0.49, 0.5652], ["O", 0.8035, 0.7082, 0.7329], ["Ca", 0.836, 0.4383, 0.5027], ["Ca", 0.6093, 0.7706, 0.7462], ["O", 0.8696, 0.9426, 0.8569], ["Ca", 0.9363, 0.4417, 0.9167], ["O", 0.9556, 0.7955, 0.9604], ["O", 0.1937, 0.4975, 0.5424], ["O", 0.4619, 0.3152, 0.9697], ["O", 0.3078, 0.706, 0.8659], ["Ca", 0.7316, 0.3373, 0.8335], ["O", 0.2585, 0.8328, 0.5145], ["Ca", 0.0979, 0.2954, 0.6693], ["Ca", 0.6784, 0.8474, 0.5659], ["O", 0.2316, 0.6583, 0.6061], ["O", 0.7053, 0.4658, 0.6175], ["O", 0.6894, 0.5162, 0.7781], ["O", 0.6495, 0.4556, 0.4719], ["O", 0.3859, 0.4263, 0.7575], ["O", 0.9826, 0.9346, 0.452], ["O", 0.6896, 0.7668, 0.8773], ["O", 0.0172, 0.798, 0.6864], ["Ca", 0.5532, 0.3201, 0.5818], ["O", 0.4124, 0.1339, 0.7674], ["O", 0.5434, 0.7192, 0.9576], ["O", 0.7376, 0.1487, 0.6215], ["Ca", 0.377, 0.0706, 0.7009], ["O", 0.828, 0.0206, 0.6897], ["O", 0.2761, 0.9212, 0.8159], ["O", 0.1685, 0.9306, 0.5861], ["O", 0.1625, 0.1366, 0.8352], ["Al", 0.8571, 0.0534, 0.6361], ["Ca", 0.1575, 0.7388, 0.9178], ["Ca", 0.4774, 0.9734, 0.8068], ["O", 0.7144, 0.3287, 0.5448], ["O", 0.2823, 0.2196, 0.6706], ["Ca", 0.8037, 0.8035, 0.6713], ["Al", 0.7715, 0.8297, 0.8371], ["Ca", 0.1393, 0.139, 0.587], ["Ca", 0.5263, 0.5039, 0.9476], ["Ca", 0.3257, 0.2835, 0.8109], ["O", 0.2296, 0.9628, 0.7183], ["O", 0.9982, 0.1312, 0.637], ["O", 0.8236, 0.256, 0.463], ["O", 0.965, 0.6617, 0.4705], ["Ca", 0.7111, 0.4707, 0.6833], ["O", 0.2926, 0.4933, 0.953], ["Ca", 0.2712, 0.7769, 0.7304], ["O", 0.1998, 0.5863, 0.6972], ["O", 0.6088, 0.693, 0.6779], ["Ca", 0.1948, 0.0802, 0.7703]]}, "structure_after_r2scan": {"lattice_angstrom": [[11.106, 0.0, 0.0], [0.0, 11.106, 0.0], [0.0, 0.0, 33.313]], "sites_fractional": [["Si", 0.0268, 0.9947, 0.4114], ["Ge", 0.214, 0.2375, 0.4102], ["Si", 0.0087, 0.5561, 0.4392], ["Ge", 0.2429, 0.7328, 0.4206], ["Si", 0.5221, 0.0276, 0.4181], ["Ge", 0.7545, 0.2275, 0.4152], ["Si", 0.572, 0.5123, 0.4403], ["Ge", 0.7248, 0.7496, 0.4204], ["Si", 0.0926, 0.3867, 0.3761], ["Ge", 0.3789, 0.1303, 0.3764], ["Si", 0.1335, 0.8604, 0.3712], ["Ge", 0.3491, 0.6426, 0.3665], ["Si", 0.6233, 0.3824, 0.3813], ["Ge", 0.8857, 0.1113, 0.3718], ["Si", 0.617, 0.8826, 0.3759], ["Ge", 0.8817, 0.6254, 0.3834], ["Si", 0.0032, 0.2492, 0.3321], ["Ge", 0.2526, 0.0012, 0.3334], ["Si", 0.9982, 0.7446, 0.3342], ["Ge", 0.2379, 0.486, 0.3332], ["Si", 0.5045, 0.2566, 0.3354], ["Ge", 0.7444, 0.9968, 0.3324], ["Si", 0.5033, 0.752, 0.3334], ["Ge", 0.751, 0.5021, 0.3373], ["Si", 0.1223, 0.125, 0.2917], ["Ge", 0.3778, 0.375, 0.2917], ["Si", 0.1223, 0.625, 0.2917], ["Ge", 0.3778, 0.875, 0.2917], ["Si", 0.6223, 0.125, 0.2917], ["Ge", 0.8778, 0.375, 0.2917], ["Si", 0.6223, 0.625, 0.2917], ["Ge", 0.8778, 0.875, 0.2917], ["Si", 0.0027, 0.0, 0.25], ["Ge", 0.2472, 0.25, 0.25], ["Si", 0.0027, 0.5, 0.25], ["Ge", 0.2472, 0.75, 0.25], ["Si", 0.5027, 0.0, 0.25], ["Ge", 0.7472, 0.25, 0.25], ["Si", 0.5027, 0.5, 0.25], ["Ge", 0.7472, 0.75, 0.25], ["Si", 0.1223, 0.375, 0.2084], ["Ge", 0.3778, 0.125, 0.2084], ["Si", 0.1223, 0.875, 0.2084], ["Ge", 0.3778, 0.625, 0.2084], ["Si", 0.6223, 0.375, 0.2084], ["Ge", 0.8778, 0.125, 0.2084], ["Si", 0.6223, 0.875, 0.2084], ["Ge", 0.8778, 0.625, 0.2084], ["Si", 0.0027, 0.25, 0.1667], ["Ge", 0.2472, 0.0, 0.1667], ["Si", 0.0027, 0.75, 0.1667], ["Ge", 0.2472, 0.5, 0.1667], ["Si", 0.5027, 0.25, 0.1667], ["Ge", 0.7472, 0.0, 0.1667], ["Si", 0.5027, 0.75, 0.1667], ["Ge", 0.7472, 0.5, 0.1667], ["Si", 0.1223, 0.125, 0.125], ["Ge", 0.3778, 0.375, 0.125], ["Si", 0.1223, 0.625, 0.125], ["Ge", 0.3778, 0.875, 0.125], ["Si", 0.6223, 0.125, 0.125], ["Ge", 0.8778, 0.375, 0.125], ["Si", 0.6223, 0.625, 0.125], ["Ge", 0.8778, 0.875, 0.125], ["Si", 0.0005, 0.0036, 0.0814], ["Ge", 0.2454, 0.2522, 0.0828], ["Si", 0.0007, 0.5031, 0.0844], ["Ge", 0.2439, 0.7546, 0.0826], ["Si", 0.5002, 0.0012, 0.0847], ["Ge", 0.7519, 0.2462, 0.0829], ["Si", 0.4995, 0.503, 0.083], ["Ge", 0.7425, 0.7532, 0.0825], ["Si", 0.118, 0.3816, 0.0417], ["Ge", 0.38, 0.1262, 0.0433], ["Si", 0.1199, 0.882, 0.0391], ["Ge", 0.3774, 0.6316, 0.0407], ["Si", 0.6215, 0.3728, 0.0444], ["Ge", 0.8811, 0.1273, 0.036], ["Si", 0.6101, 0.8751, 0.0407], ["Ge", 0.8795, 0.6305, 0.0429], ["Si", 0.9836, 0.2835, 0.9974], ["Ge", 0.27, 0.9921, 0.9981], ["Si", 0.0097, 0.7422, 0.9998], ["Ge", 0.2241, 0.5307, 0.0002], ["Si", 0.518, 0.2365, 0.0032], ["Ge", 0.7175, 0.0169, 0.9991], ["Si", 0.4697, 0.7755, 0.9968], ["Ge", 0.7622, 0.4859, 0.0046], ["Ca", 0.1394, 0.6644, 0.5093], ["Ca", 0.4678, 0.7627, 0.8856], ["O", 0.1314, 0.6939, 0.7846], ["Ca", 0.455, 0.5277, 0.8047], ["Al", 0.4732, 0.3309, 0.8765], ["O", 0.1139, 0.1063, 0.4259], ["O", 0.1592, 0.4276, 0.8234], ["Al", 0.9165, 0.8111, 0.4807], ["O", 0.4018, 0.7301, 0.7881], ["O", 0.0703, 0.2683, 0.745], ["O", 0.4492, 0.9631, 0.8741], ["O", 0.0506, 0.5686, 0.8972], ["Al", 0.7996, 0.572, 0.598], ["O", 0.0937, 0.9162, 0.8949], ["O", 0.7092, 0.6503, 0.5651], ["Ca", 0.3314, 0.8121, 0.5816], ["Al", 0.2617, 0.6209, 0.6542], ["Ca", 0.8227, 0.3133, 0.6083], ["Ca", 0.7836, 0.0294, 0.7896], ["O", 0.6513, 0.8724, 0.7977], ["O", 0.9989, 0.8301, 0.5265], ["Ca", 0.3305, 0.3886, 0.505], ["Ca", 0.0131, 0.2889, 0.8181], ["O", 0.9963, 0.2847, 0.5464], ["O", 0.7608, 0.808, 0.4694], ["O", 0.5131, 0.8297, 0.616], ["Ca", 0.5752, 0.0725, 0.9127], ["O", 0.3627, 0.5067, 0.6397], ["Ca", 0.9189, 0.962, 0.9172], ["Ca", 0.2556, 0.0406, 0.8822], ["Ca", 0.5302, 0.608, 0.6128], ["Al", 0.2738, 0.489, 0.5902], ["O", 0.8205, 0.9138, 0.6071], ["Ca", 0.9915, 0.8043, 0.6031], ["O", 0.3331, 0.755, 0.6693], ["O", 0.4614, 0.9733, 0.4582], ["O", 0.8871, 0.3889, 0.8579], ["Ca", 0.7303, 0.739, 0.9411], ["O", 0.459, 0.4902, 0.885], ["O", 0.4492, 0.5057, 0.4665], ["O", 0.9148, 0.4869, 0.7706], ["Ca", 0.0001, 0.9998, 0.697], ["Ca", 0.3799, 0.3759, 0.6913], ["Ca", 0.8751, 0.3112, 0.7373], ["Al", 0.484, 0.8103, 0.667], ["Ca", 0.2419, 0.495, 0.8819], ["Al", 0.7895, 0.5842, 0.7737], ["O", 0.3284, 0.2678, 0.8848], ["O", 0.6046, 0.2562, 0.8914], ["Ca", 0.3204, 0.0908, 0.4914], ["O", 0.366, 0.8681, 0.9811], ["Al", 0.1286, 0.9255, 0.5337], ["O", 0.7201, 0.5363, 0.9563], ["Ca", 0.0452, 0.9477, 0.8318], ["Ca", 0.0303, 0.2204, 0.4827], ["O", 0.5138, 0.9346, 0.6978], ["Al", 0.0571, 0.4169, 0.5661], ["O", 0.1538, 0.3803, 0.6067], ["O", 0.1356, 0.0759, 0.5196], ["O", 0.4948, 0.3347, 0.8242], ["O", 0.9666, 0.9793, 0.7675], ["O", 0.2418, 0.2629, 0.462], ["O", 0.7334, 0.9605, 0.9493], ["O", 0.9963, 0.432, 0.4633], ["Ca", 0.9943, 0.5621, 0.8336], ["Ca", 0.5363, 0.272, 0.7631], ["Ca", 0.2568, 0.2715, 0.9482], ["O", 0.872, 0.3761, 0.9873], ["O", 0.8845, 0.3963, 0.677], ["O", 0.1517, 0.5991, 0.4366], ["O", 0.0445, 0.2649, 0.9541], ["O", 0.7407, 0.2226, 0.7822], ["Ca", 0.1619, 0.478, 0.7578], ["O", 0.4429, 0.2191, 0.5244], ["Ca", 0.9616, 0.5881, 0.6859], ["O", 0.8322, 0.6931, 0.8118], ["O", 0.6071, 0.1324, 0.9837], ["Ca", 0.9498, 0.7801, 0.7591], ["Ca", 0.4337, 0.7825, 0.4805], ["O", 0.4869, 0.7325, 0.54], ["Ca", 0.5755, 0.5482, 0.5273], ["O", 0.8674, 0.6642, 0.6334], ["O", 0.5733, 0.305, 0.6976], ["O", 0.2525, 0.0694, 0.9531], ["Ca", 0.6237, 0.1123, 0.6797], ["Ca", 0.6207, 0.246, 0.4931], ["Al", 0.2583, 0.7523, 0.8129], ["O", 0.9191, 0.4936, 0.5737], ["O", 0.5906, 0.6591, 0.4327], ["O", 0.6239, 0.1281, 0.4316], ["O", 0.1197, 0.6517, 0.9846], ["O", 0.417, 0.4629, 0.5654], ["O", 0.7935, 0.6697, 0.7283], ["Ca", 0.8403, 0.4203, 0.5084], ["Ca", 0.5809, 0.7377, 0.7495], ["O", 0.8424, 0.9313, 0.8513], ["Ca", 0.9229, 0.4334, 0.9198], ["O", 0.9413, 0.7902, 0.9599], ["O", 0.1789, 0.489, 0.5404], ["O", 0.4513, 0.308, 0.9681], ["O", 0.2765, 0.6948, 0.8628], ["Ca", 0.7064, 0.3393, 0.8376], ["O", 0.2531, 0.8398, 0.5163], ["Ca", 0.0922, 0.2966, 0.6698], ["Ca", 0.6529, 0.8374, 0.5671], ["O", 0.2166, 0.6435, 0.6029], ["O", 0.6885, 0.4759, 0.6212], ["O", 0.6409, 0.5335, 0.7762], ["O", 0.6762, 0.4646, 0.4701], ["O", 0.3565, 0.415, 0.758], ["O", 0.9735, 0.9264, 0.4499], ["O", 0.6685, 0.7529, 0.8791], ["O", 0.9984, 0.7981, 0.6934], ["Ca", 0.5348, 0.2925, 0.5829], ["O", 0.3849, 0.124, 0.7683], ["O", 0.5246, 0.715, 0.9563], ["O", 0.7004, 0.1525, 0.619], ["Ca", 0.3501, 0.0672, 0.7009], ["O", 0.7962, 0.0135, 0.6827], ["O", 0.2399, 0.9101, 0.8116], ["O", 0.147, 0.9315, 0.5865], ["O", 0.1321, 0.137, 0.833], ["Al", 0.8228, 0.0543, 0.6309], ["Ca", 0.1354, 0.7353, 0.9165], ["Ca", 0.4428, 0.9533, 0.8044], ["O", 0.6858, 0.3454, 0.5458], ["O", 0.277, 0.2228, 0.6688], ["Ca", 0.7746, 0.8038, 0.6714], ["Al", 0.7436, 0.8091, 0.8373], ["Ca", 0.108, 0.1435, 0.585], ["Ca", 0.5046, 0.5005, 0.9489], ["Ca", 0.2977, 0.2736, 0.8124], ["O", 0.1897, 0.9746, 0.7136], ["O", 0.961, 0.1396, 0.6332], ["O", 0.8148, 0.2418, 0.4642], ["O", 0.9615, 0.6602, 0.4721], ["Ca", 0.684, 0.4839, 0.6875], ["O", 0.2779, 0.4882, 0.9527], ["Ca", 0.2, 0.7826, 0.7205], ["O", 0.1672, 0.5689, 0.6927], ["O", 0.5801, 0.6869, 0.68], ["Ca", 0.1659, 0.08, 0.7682]]}, "definitions": "The barrier for holes is the channel's valence edge less the insulator's, and that for electrons is the insulator's conduction edge less the channel's. By our own rule, the glass's valence edge passes over one filled level for every 20 anions, which in oxides usually puts it 0.2 to 0.7 eV under the highest, and with nitrogen can put it further. Its conduction edge passes over up to as many empty levels that are spread over fewer than ten atoms.", "run_times": ["r²SCAN and HSE06 on the channel's crystal in our DFT code (8 atoms): 40 s on 16 vCPUs (AMD EPYC).", "melt, quench and vibrations of the glass with PET-MAD, 6 runs (105 atoms): 868 to 1,106 s each on 4 vCPUs (Intel Xeon).", "r²SCAN relaxation of the glass in our DFT code, 6 runs (105 atoms): 165 to 1,285 s each on 16 vCPUs (AMD EPYC, Intel Xeon).", "levels of the glass in our DFT code, once with HSE06 and twice with dielectric-dependent PBE0, 6 runs (105 atoms): 222 to 807 s each on 16 vCPUs (AMD EPYC, Intel Xeon).", "melt and quench of the insulator on the channel with PET-MAD, 10 runs (230 atoms): 510 to 1,354 s each on 16 vCPUs (AMD EPYC, Intel Xeon).", "r²SCAN relaxation of the stack in our DFT code, 10 runs (230 atoms): 364 to 640 s each on 16 vCPUs (Intel Xeon)."]}